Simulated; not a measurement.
{"formula": "In7IrVO8", "space_group": "F-43m", "property": "altermagnetism and spin splitting", "method": {"name": "r²SCAN", "program": "dft", "known_error": "Its classing of a given order agreed with a second analysis for all 137 antiferromagnets in our tests, so it is as sure as the calculated order and structure."}, "notes": ["These values belong to the calculated collinear order, which may well not be the real one, and another order would have others.", "The values leave out spin–orbit coupling.", "The remaining notes are on the crystal's structure and ground state.", "r²SCAN can choose the wrong magnetic order, or give one to a crystal that really has none."], "caution": "The crystal's structure or ground state is in some doubt; see the notes after the results.", "values": {"is_altermagnet": false, "largest_spin_moment_within_a_sphere_μB": 0.73}, "structure": {"cell": {"a": 10.186}, "sites": [["In", "4a", 0, 0, 0], ["In", "24g", 0.5009, 0.25, 0.25], ["Ir", "4c", 0.25, 0.25, 0.25], ["V", "4b", 0.5, 0.5, 0.5], ["O", "16e", 0.6023, 0.6023, 0.6023], ["O", "16e", 0.8801, 0.8801, 0.8801]], "relaxed_in": "r²SCAN", "starting_structure": "a calculated one from the Open Quantum Materials Database"}, "ground_state": {"method": "r²SCAN", "program": "dft", "energy_above_hull_meV_per_atom": 0, "magnetic_order": "antiferromagnetic", "kind_of_order_is_decided_in_this_method": false}, "notes_on_the_results": {"notes": ["In the calculated order, spins are opposed in 2/3 of the V–V pairs at 7.20 Å and in none at 10.19 Å. The real crystal's pattern can be another.", "It isn't an altermagnet, since a translation takes one spin's atoms to the other's, which makes the two spins' bands the same at every k-point. None of the orders that were searched is one.", "The remaining notes are on the crystal's structure and ground state.", "The magnetic order is undecided, since the orders that were compared may have ended in different structures or states.", "A distortion to a lower symmetry shifts atoms by up to 0.04 Å, which is averaged out in the structure that is given.", "The ground state's band edges weren't searched for again with spin–orbit coupling, so its gap with that may be too wide.", "Without a U, the gap in r²SCAN of a compound with moments on an open d shell can be several times too narrow."]}}